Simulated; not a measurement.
{"formula": "C12H8ClFN4O7", "space_group": "P-1", "property": "orbital make-up of the electronic states", "method": {"name": "r²SCAN+rVV10, with Löwdin's projections of the states", "program": "our DFT code", "known_error": "In our tests on 61 crystals, our DFT code and VASP agreed within 0.05 eV on a centre and 1 point on a share nine times in ten, but another choice of orbitals often changes a share by 10 to 60% of itself, and typically moves a centre by 0.1 eV, or by 0.3 for an early metal's d and 0.7 for a metal's p."}, "notes": ["Our DFT code projects the states on free atoms' orbitals, made orthogonal by Löwdin's method, and our own script averages over energy, so counts and shares are approximate.", "A shell's centre is the mean energy of the middle 80% of its filled states, over all its element's atoms, and its marks are the means around their 10% and 90% points. Its count includes its share of the bonds, so a formally empty shell has one too.", "What a shell has below the lowest energy that is counted, as in the 2s bands of N, O and F, is left out, so its count can be short.", "Energies are from the valence-band top, and states are counted down to −12 eV. A shell may have gaps between its marks, so its centre is a mean and needn't be a level. Weight in a distant band can pull a mark far out, and the centre too.", "The shares of the highest filled and the lowest empty state are means over any states that are degenerate with them. Those within 0.3 eV can differ, since a flatter band nearby can outweigh that state.", "The rest of the states lies in shells that aren't named, such as most elements' outer s, or in no orbital, as between the atoms.", "The remaining notes are on the crystal's structure and ground state.", "In a crystal of molecules, the gap in r²SCAN+rVV10 was typically 35 to 45% narrower than by G₀W₀ in our tests."], "values": {"filled_shells": {"C 2p": {"electrons_per_atom": 2.5, "centre_eV": -4.9, "lower_mark_eV": -9.1, "upper_mark_eV": -0.7}, "H 1s": {"electrons_per_atom": 0.6, "centre_eV": -6.46, "lower_mark_eV": -9.3, "upper_mark_eV": -3.6}, "O 2p": {"electrons_per_atom": 4.4, "centre_eV": -3.6, "lower_mark_eV": -8.4, "upper_mark_eV": -1.1}, "N 2p": {"electrons_per_atom": 2.3, "centre_eV": -7.88, "lower_mark_eV": -9.1, "upper_mark_eV": -5.5}, "Cl 3p": {"electrons_per_atom": 5.0, "centre_eV": -2.79, "lower_mark_eV": -6.1, "upper_mark_eV": -0.9}, "F 2p": {"electrons_per_atom": 5.2, "centre_eV": -5.54, "lower_mark_eV": -8.8, "upper_mark_eV": -2.8}}, "shares_within_0.3_eV_of_the_valence_band_top_percent": {"C 2p": 67, "Cl 3p": 16, "O 2p": 9, "F 2p": 5, "N 2p": 1, "H 1s": 1, "the rest": 1}, "shares_within_0.3_eV_of_the_conduction_band_bottom_percent": {"O 2p": 43, "C 2p": 27, "N 2p": 27, "the rest": 3}, "shares_of_the_highest_filled_state_percent": {"C 2p": 68, "Cl 3p": 24, "O 2p": 5, "F 2p": 1, "N 2p": 1, "the rest": 1}, "shares_of_the_lowest_empty_state_percent": {"O 2p": 40, "C 2p": 32, "N 2p": 24, "the rest": 3}}, "structure": {"cell": {"a": 4.41, "b": 11.725, "c": 13.208, "alpha": 93, "beta": 89.68, "gamma": 95.74}, "sites": [["C", "2i", 0.0191, 0.3486, 0.2233], ["C", "2i", 0.0452, 0.3069, 0.6276], ["C", "2i", 0.0763, 0.7649, 0.7631], ["C", "2i", 0.0724, 0.2455, 0.7135], ["C", "2i", 0.1122, 0.8563, 0.278], ["C", "2i", 0.1033, 0.5961, 0.855], ["C", "2i", 0.1626, 0.7354, 0.4474], ["C", "2i", 0.2981, 0.8324, 0.8275], ["C", "2i", 0.3204, 0.8987, 0.3523], ["C", "2i", 0.3103, 0.6543, 0.9228], ["C", "2i", 0.3459, 0.8371, 0.4382], ["C", "2i", 0.4019, 0.768, 0.9087], ["H", "2i", 0.0271, 0.8705, 0.1259], ["H", "2i", 0.0965, 0.0239, 0.8031], ["H", "2i", 0.1845, 0.3946, 0.2745], ["H", "2i", 0.2349, 0.2774, 0.7721], ["H", "2i", 0.2789, 0.9753, 0.1748], ["H", "2i", 0.399, 0.6124, 0.9858], ["H", "2i", 0.4627, 0.9783, 0.3433], ["H", "2i", 0.5078, 0.8656, 0.4979], ["O", "2i", 0.0712, 0.9029, 0.6447], ["O", "2i", 0.15, 0.4238, 0.9255], ["O", "2i", 0.1961, 0.1009, 0.0407], ["O", "2i", 0.2299, 0.5644, 0.1759], ["O", "2i", 0.3064, 0.2298, 0.3532], ["O", "2i", 0.377, 0.9376, 0.8198], ["O", "2i", 0.4417, 0.1993, 0.9265], ["N", "2i", 0.0016, 0.4773, 0.8687], ["N", "2i", 0.0612, 0.1837, 0.3206], ["N", "2i", 0.0807, 0.9227, 0.1889], ["N", "2i", 0.3997, 0.1733, 0.0152], ["Cl", "2i", 0.262, 0.4353, 0.6128], ["F", "2i", 0.1863, 0.6755, 0.5298]], "relaxed_in": "r²SCAN+rVV10", "starting_structure": "a measured one from the Crystallography Open Database"}, "ground_state": {"method": "r²SCAN+rVV10", "program": "our DFT code", "energy_above_hull_meV_per_atom": 522, "magnetic_order": "none"}, "notes_on_the_results": {"notes": ["The remaining notes are on the crystal's structure and ground state.", "Its volume ends 5% smaller than in the measured structure from which it began. The calculation leaves out thermal and zero-point expansion."]}, "run_times": {"this_property": ["Our DFT code, r²SCAN+rVV10 single point with density of states (66 atoms, 54 k-points, 325-point k-mesh for the density of states): 6.0 min on 16 vCPUs (Intel Xeon)."]}}